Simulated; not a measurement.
{"formula": "C24H26N2O14Zn2", "space_group": "P-1", "property": "effective masses", "method": {"name": "r²SCAN+rVV10 without spin–orbit coupling or phonons, as the bare bands' conductivity masses, averaged over each edge's carriers at 300 K", "program": "The DFT code and BoltzTraP2 26.3.1"}, "notes": ["A carrier's mass is the harmonic mean over directions.", "The distance to the next band is the least at one k-point, among the states within 0.1 eV of the edge.", "A density-of-states mass gives the effective density of states at 300 K, and can lie under the conductivity mass where a band isn't parabolic.", "Values are capped at 50 mₑ. A heavier mass is only rough, and the interpolation's noise can make it far too light.", "Coordinates of k are in the reciprocal axes of the conventional cell.", "The remaining notes are on the crystal's structure and ground state.", "The gap in r²SCAN+rVV10 is typically 20 to 30% too narrow, by our tests."], "caution": "Some of these results are doubtful; see the notes after them.", "structure": {"cell": {"a": 7.607, "b": 8.282, "c": 10.552, "alpha": 107.93, "beta": 95.73, "gamma": 92.64}, "sites": [["N", "2i", 0.0819, 0.0972, 0.281], ["H", "2i", 0.0599, 1.0087, 0.604], ["H", "2i", 0.1171, 0.7355, 0.4438], ["H", "2i", 0.1209, 0.3817, 0.8656], ["H", "2i", 0.1587, 0.5115, 0.3183], ["H", "2i", 0.1935, 0.2114, 0.8783], ["H", "2i", 0.212, 0.2282, 0.1747], ["H", "2i", 0.2461, 0.7833, 0.7548], ["H", "2i", 0.2979, 0.0339, 0.9716], ["H", "2i", 0.3009, 0.2399, 0.6538], ["H", "2i", 0.3789, 0.1013, 0.5125], ["H", "2i", 0.4201, 0.1033, 0.8852], ["H", "2i", 0.4363, 0.7917, 0.6246], ["H", "2i", 0.4509, 0.7811, 0.8498], ["Zn", "2i", 0.1364, 0.8558, 0.1774], ["C", "2i", 0.0096, 0.8894, 0.6143], ["C", "2i", 0.017, 0.4163, 0.4538], ["C", "2i", 0.0424, 0.7352, 0.5258], ["C", "2i", 0.1073, 0.4014, 0.342], ["C", "2i", 0.1388, 0.2416, 0.26], ["C", "2i", 0.2264, 0.7119, 0.9299], ["C", "2i", 0.3206, 0.7118, 0.8107], ["C", "2i", 0.4154, 0.2172, 0.5977], ["C", "2i", 0.4209, 0.5277, 0.6175], ["C", "2i", 0.4402, 0.8293, 0.3123], ["C", "2i", 0.4611, 0.6627, 0.5697], ["C", "2i", 0.4605, 0.3631, 0.5479], ["O", "2i", 0.1003, 0.2562, 0.8264], ["O", "2i", 0.1749, 0.5831, 0.9547], ["O", "2i", 0.2075, 0.8638, 0.0067], ["O", "2i", 0.2833, 0.7575, 0.2954], ["O", "2i", 0.343, 0.1387, 0.9562], ["O", "2i", 0.3385, 0.5441, 0.73], ["O", "2i", 0.4779, 0.9411, 0.2603]], "relaxed_in": "r²SCAN+rVV10", "starting_structure": "a measured one from the Crystallography Open Database"}, "values": {"electron_mass_mₑ": 30, "electron_masses_by_direction_mₑ": {"along b": 11, "at 3° from a": "over 50", "normal to the ab plane": "over 50"}, "electron_mass_within_layers_mₑ": 26, "electron_density_of_states_mass_mₑ": 13, "effective_density_of_conduction_states_at_300_K_per_cm3": 1.2e+21, "conduction_bottom_at": "zone-boundary point k = (0, 0.5, −0.5)", "distance_to_the_next_conduction_band_eV": 1.23, "hole_mass_mₑ": 25, "hole_masses_by_direction_mₑ": {"at 6° from a": 16, "at 12° from b": 22, "at 8° from the normal to the ab plane": "over 50"}, "hole_mass_within_layers_mₑ": 30, "hole_density_of_states_mass_mₑ": 10, "effective_density_of_valence_states_at_300_K_per_cm3": 8e+20, "valence_top_at": "zone-boundary point k = (0.5, 0, −0.5)", "distance_to_the_next_valence_band_eV": 0.93}, "ground_state": {"method": "r²SCAN+rVV10", "program": "dft", "energy_above_hull_meV_per_atom": 169, "magnetic_order": "none"}, "notes_on_the_results": {"notes": ["Electrons, whose edge lies at the zone-boundary point k = (0, 0.5, −0.5): 11.4 mₑ along b, 100 at 3° from a and 600 normal to the ab plane, with a harmonic mean of 30.2. Within the layers the mass runs from 13.2 mₑ at 19° from [1−10] to 460 at 15° from the normal to the ab plane, with a harmonic mean of 25.7, or 20.9 with the heavier counted as 50. Their density-of-states mass, with all bands and valleys, is 13.0 mₑ. At the edge's own wavevector, the next band lies 1.37 eV higher. Among the states within 0.1 eV of the edge, that vertical distance falls to about 1.23 eV.", "Holes, whose edge lies at the zone-boundary point k = (0.5, 0, −0.5): 15.8 mₑ at 6° from a, 22.0 at 12° from b and 79 at 8° from the normal to the ab plane, with a harmonic mean of 24.7. Within the layers the mass runs from 19.9 mₑ at 18° from [1−10] to 58 at 14° from the normal to the ab plane, with a harmonic mean of 29.6, or 28.5 with the heavier counted as 50. Their density-of-states mass, with all bands and valleys, is 10.0 mₑ. At the edge's own wavevector, the next band lies 0.98 eV lower. Among the states within 0.1 eV of the edge, that vertical distance falls to about 0.93 eV."], "on_the_method": {"known_error": "We have no test on bands as narrow as its electrons' and holes', whose masses depend strongly on the functional, and whose real carriers often hop as small polarons."}}, "run_times": {"this_property": ["r²SCAN+rVV10 single point with band energies, 4 runs (68 atoms, 18 k-points): from 20 s (bands at 54 k-points) to 66 s (bands at 320 k-points) on 16 vCPUs (AMD EPYC), summing to 2.9 min.", "BoltzTraP2, band interpolation and Boltzmann transport (68 atoms, 2 bands, 64 irreducible k-points): 4 s on 4 vCPUs (AMD EPYC).", "Together these used 46 vCPU-minutes."]}}